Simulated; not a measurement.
{"formula": "IrTeSe2", "space_group": "P1", "property": "band gap", "method": {"name": "HSE06, without phonons or spin–orbit coupling, but for the values that name the coupling", "program": "dft", "known_error": "In our tests on nine compounds of Pd, Pt or Ir without moments, none an oxide, fluoride or chloride, HSE06 missed the measured gap by 0.3 eV on average, either way."}, "notes": ["In our tests on eight semiconductors of Ru or Ir, HSE06's gaps were 0.3 eV wider than measured on average, and r²SCAN's were the nearer in six.", "HSE06's band edges were sought on its k-mesh, at points where the ground state's bands lie at or near their edges, and where its own levels pointed to a narrower gap. So a place that symmetry doesn't fix is usually taken from those bands, and is only rough.", "The change that spin–orbit coupling makes to the gap is from HSE06 made self-consistent with it.", "Coordinates of k are in the reciprocal axes of the conventional cell."], "caution": "The crystal's structure or ground state is in some doubt; see the notes after the results.", "structure": {"cell": {"a": 5.196, "b": 6.092, "c": 6.864, "alpha": 64.72, "beta": 88.47, "gamma": 88.09}, "sites": [["Ir", "1a", 0, 0, 0], ["Ir", "1a", 0.0022, 0.6928, 0.6147], ["Te", "1a", 0.2127, 0.3868, 0.9888], ["Te", "1a", 0.688, 0.9821, 0.3121], ["Se", "1a", 0.1871, 0.0553, 0.6345], ["Se", "1a", 0.2782, 0.7183, 0.3035], ["Se", "1a", 0.8033, 0.6464, 0.9736], ["Se", "1a", 0.8185, 0.3079, 0.6428]], "relaxed_in": "r²SCAN", "starting_structure": "a calculated one from the Alexandria database"}, "values": {"band_gap_eV": 0.39, "gap_type": "indirect", "valence_top_at": "zone-boundary point k = (0.5, 0, 0.5)", "conduction_bottom_at": "zone-boundary point k = (0, 0, 0.5)", "least_direct_gap_eV": 1.32, "least_direct_gap_at": "near k = (−0.48, 0.08, 0.5)", "band_gap_with_spin_orbit_eV": 0.35, "least_direct_gap_with_spin_orbit_eV": 1.24}, "ground_state": {"method": "r²SCAN", "program": "dft", "energy_above_hull_meV_per_atom": 92, "band_gap_eV": 0.0, "band_gap_with_spin_orbit_eV": 0.0, "magnetic_order": "none"}, "notes_on_the_results": {"notes": ["The remaining notes are on the crystal's structure and ground state.", "The ground state's bands, in r²SCAN, touch or overlap only slightly, and that functional can close a real gap."]}, "run_times": {"this_property": ["HSE06 single point with band energies, 3 runs (8 atoms): from 19 s (48 k-points, bands at 6 k-points) to 57 s (72 k-points, bands at 6 k-points) on 16 vCPUs, summing to 2.1 min.", "HSE06 single point, 3 runs (8 atoms): from 17 s (36 k-points) to 87 s (72 k-points) on 16 vCPUs (Intel Xeon), summing to 2.4 min.", "HSE06+SOC single point with band energies (8 atoms, 48 k-points, bands at 2 k-points): 6.4 min on 16 vCPUs (Intel Xeon).", "Together these used 2.9 vCPU-hours."]}}